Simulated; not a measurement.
{"formula": "Au2SeS", "space_group": "Cm", "property": "infrared spectrum", "method": {"name": "r²SCAN+rVV10, from the harmonic vibrations at Γ and the Born charges, with the response to a field in r²SCAN", "program": "dft", "known_error": "In our tests of r²SCAN on 200 measured infrared and Raman lines of 41 crystals, half of the frequencies were within 1.6% and nine in ten within 7%, soft ones worst, but no intensity was compared with a measurement."}, "notes": ["By symmetry, the optical modes are 6A′ + 3A″, seen in both Raman and infrared spectra.", "Only a few kinds of bond are examined in naming a mode's motion, so it may also stretch others.", "The lines are at their harmonic, transverse frequencies. Stability away from Γ wasn't calculated. Intensities are areas, averaged over directions and for a mole of the formula as it's written. A relative one has the largest as 100. Brackets give the direction of the field that is absorbed. Only the main shares of the kinetic energy are given.", "The values leave out spin–orbit coupling."], "caution": "Some of these results are doubtful; see the notes after them.", "values": {"infrared_active_lines": 9, "strongest_line_cm-1": null}, "structure": {"cell": {"a": 8.284, "b": 3.59, "c": 6.262, "beta": 104.91}, "sites": [["Au", "2a", 0, 0, 0], ["Au", "2a", 0.4996, 0, 0.4857], ["Se", "2a", 0.1581, 0, 0.7236], ["S", "2a", 0.8529, 0, 0.2667]], "relaxed_in": "r²SCAN+rVV10", "starting_structure": "a calculated one from the Open Quantum Materials Database"}, "ground_state": {"method": "r²SCAN+rVV10", "program": "dft", "energy_above_hull_meV_per_atom": 4, "magnetic_order": "none"}, "notes_on_the_results": {"notes": ["In r²SCAN+rVV10 the gap is only 0.25 eV, under the 0.3 eV that we ask of an infrared spectrum. So the spectrum's numbers are only as calculated, and none but the number of lines counts as a value.", "The Born charges, as means over directions and each element's atoms, are 0.83 for Au, −0.45 for Se and −1.21 for S. A line's dipole needn't follow from the mean Born charges, since their principal values run from −0.21 to 3.72 for Au, from −1.31 to 0.22 for Se and from −2.38 to −0.35 for S.", "The remaining notes are on the crystal's structure and ground state.", "In r²SCAN+rVV10, a gap as narrow as this crystal's is often half the real one, or less."]}, "run_times": {"this_property": ["r²SCAN+rVV10 finite-difference Γ-point phonons with their ground state (4 atoms, 240 k-points): 36 s on 16 vCPUs (AMD EPYC).", "r²SCAN DFPT permittivity and Born charges with their ground state (4 atoms, 240 k-points, further k-points of its own for the field's response): 25 s on 16 vCPUs (AMD EPYC).", "Together these used 16 vCPU-minutes."]}}